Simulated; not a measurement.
{"defect": "interstitial H", "place": "8.0 Å into the In₀.₅Ga₀.₅As from interface 2, the lower (110) face of In₀.₅Ga₀.₅As under Al₂O₃", "stack": "Al₂O₃ on In₀.₅Ga₀.₅As(110)", "series": ["interstitial H in a stack of Al₂O₃ on In₀.₅Ga₀.₅As(110), by its depth at interface 2, the lower (110) face of In₀.₅Ga₀.₅As under Al₂O₃"], "model": "The clean cell has 262 atoms and is 11.8 × 12.5 Å in the plane. It repeats 18 Å of In₀.₅Ga₀.₅As and 12 Å of amorphous Al₂O₃, with no vacuum. The cell is a periodic stack of 18 Å of In₀.₅Ga₀.₅As(110), at its own r²SCAN lattice in the plane, and 12 Å of amorphous Al₂O₃, of about 3.2 g/cm³. The alloy is ordered, with In and Ga in alternate (110) planes, and Ga in the outer ones. The channel's two faces have 8 Ga–O, 4 As–Al, 2 Ga–H and 2 As–H bonds. The film has just enough oxygen to close every shell. The learned potentials NEP89 and PET-MAD melted the film and cooled it over about 110 ps, with restraints that kept the faces' chosen bonds, the layers and a small dipole, and kept it from crystallising. It was chosen from several such quenches for a clean gap and a weak field in the channel, in r²SCAN. r²SCAN made and undid 12 defects in it, to let it settle, and relaxed its atoms and its period. A real interface has many local structures, and this is only one model. Its faces' As was allowed to bond to the film's metal but not to O, which sets a large dipole. Six As and two Ga atoms there are threefold. In HSE06 the film's bands, and probably its defects' levels with them, lie 1.5 eV lower against the channel than on a cation-terminated (001) face, and the barrier for electrons is 1.2 eV in place of 2.8. Measured barriers are nearer the latter.", "method": "Plane-wave PAW DFT in our DFT code, with waves that fade out about a cutoff of 510 eV and end at 561, the one k-point (¼, ¼, ¼) and 0.01 eV of Gaussian smearing. The meta-GGA r²SCAN and the screened hybrid HSE06 each relaxed all the atoms, at a fixed lattice. The learned potential PET-MAD, which knows no charge, relaxed 68 starts near this site and proposed 28 forms. Rough neutral single points, and then the relaxed states' orbitals, suggested which charges could be stable with the Fermi level between about -0.3 and 1.1 eV on HSE06's scale below. No charge past ±4 was tried, nor past ±2 in a cell that differs from the clean one only by an O atom or an added H. r²SCAN relaxed the likeliest forms, and some that were built by rule, with the charge +1, 0 or −1. In each charge that it held, it also relaxed any new form among the lowest two that another learned potential found from those forms and 32 or more distortions. That search had two rounds, whose starts and forms are counted together, repeats included. The second had more and other distortions, and handed up to twice as many forms to r²SCAN. HSE06 relaxed the lowest of them and further starts, with the charge +1, 0 or −1. Each charge's lowest state was then solved again, in every functional, with a free spin and a search for lower electronic states. A charge counts only if it stays at the defect. Its periodic images are removed by this study's own solution of Komsa and Pasquarello's model, with a Gaussian charge and a fitted dipole between layers of calculated permittivity, lined up at the far atoms. As a check, HSE06 relaxed each state again in a cell of twice the area, without that search. A layer's band edges are calculated apart, in the same functional on a k-mesh, and lined up by the potential at its inner atoms. They are the bulk material's, and lack a thin layer's confinement, though a monolayer's are those of the lone sheet. A crystal's have r²SCAN's shift from spin–orbit coupling, which nothing else has, and a glass's lie in the tails of its bands. No energy has vibrations or temperature.", "known_errors": "Against 10 measured levels of dangling bonds at Si and SiC under SiO₂, HSE06 was 0.58 eV off on average (28% of the gap). That failed our check, as it did no better between like cases than predicting no change. On Si its +1/0 levels were on average 0.31 eV too low (28%), and its 0/−1 levels 0.13 eV too high (12%). On SiC those of a C adatom over a second-layer C, which may not be the measured centre, were 2.01 eV too high (62%). Against 46 measured levels of main-group defects in bulk crystals, placed in the middle of such stacks' channels, HSE06 gave a value for 43, and was 0.13 eV off on average (7% of the gap). That missed our marks, but beat predicting no change between like cases. Against 24 measured levels of transition metals placed likewise, HSE06 was 0.18 eV off on average (13% of the gap). That passed our check. Against 9 measured levels in insulators, which are less surely assigned, HSE06 gave a value for 7, and was 0.54 eV off on average (8% of the insulator's calculated gap), mostly too low. That missed our marks, but beat predicting no change between like cases. Against 36 measured valence offsets at insulators, HSE06 was 0.73 eV off on average (36% of their size), mostly too low. That missed our marks, but beat predicting no change between like cases. HSE06's isotropic hyperfine couplings were a median of 22% from 9 measured ones. That missed our marks, but beat predicting no change between like cases. This stack's HSE06 barrier for holes from In₀.₅Ga₀.₅As into amorphous Al₂O₃, as a mean over its interfaces, is 1.04 eV (39%) over one laboratory's measurement. This stack's HSE06 barrier for electrons from the valence edge of In₀.₅Ga₀.₅As into amorphous Al₂O₃, as a mean over its interfaces, is 1.63 eV (48%) under the median of 2 laboratories' measurements. A 4×4 k-mesh moved r²SCAN's formation energies of seven defects by up to 0.03 eV (about 1%) in a stack on Si that is 12 Å wide, and a Si vacancy's by 0.18 eV (about 5%) in one of 11 Å. The search for forms had one round unless the method says two, and it can miss a lower one, above all in a glass. After one round, a harder search put some charge over 0.1 eV lower in r²SCAN in 18 of 70 random defects, by 0.55 eV on average (19% of those formation energies) and up to 1.3. After two, a third round did so in 8 of 50 others, by 0.47 eV on average (23% of those formation energies) and up to 1.0. A state with fewer than two unpaired electrons had our DFT code's light search for lower electronic states, and its standard one lowered none of 180 such states. In 139 defects, VASP's r²SCAN levels on the same structures differed by 0.02 eV on average (0.8% of the first layer's HSE06 gap).", "notes": ["In charge +1 it lies 9.1 Å into the In₀.₅Ga₀.₅As from interface 2, the lower (110) face of In₀.₅Ga₀.₅As under Al₂O₃.", "In charge −1 it lies 6.9 Å into the In₀.₅Ga₀.₅As from interface 2, the lower (110) face of In₀.₅Ga₀.₅As under Al₂O₃.", "At a level outside the gap of In₀.₅Ga₀.₅As, one of the two charges would in time give its carrier to those bands. It stays at the defect here, since this thin cell's gap is wider or its own atoms hold it."], "conventions": "Edges, levels and orbitals count from each functional's own valence edge of In₀.₅Ga₀.₅As, where that layer comes nearest to the defect. A formation energy has the Fermi level there, and exchanges atoms with H₂ molecules. Atoms keep their numbers in the clean stack. The near atoms' places count from the defect's centre, with z across the layers. Each is at its periodic image nearest that, so a bond may cross the cell's edge. An IAO charge is an atom's charge in our DFT code's intrinsic atomic orbitals. A distortion includes any shift of whole layers against each other, which so small a cell can exaggerate.", "band_edges_eV": {"HSE06": {"In₀.₅Ga₀.₅As": {"valence": 0.0, "conduction": 0.52}, "amorphous Al₂O₃": {"valence": -3.36, "conduction": 2.08}}, "HISS": {"In₀.₅Ga₀.₅As": {"valence": 0.0, "conduction": 0.84}, "amorphous Al₂O₃": {"valence": -3.92, "conduction": 2.59}}, "TASK": {"In₀.₅Ga₀.₅As": {"valence": 0.0, "conduction": 0.83}, "amorphous Al₂O₃": {"valence": -2.95, "conduction": 3.17}}, "r²SCAN": {"In₀.₅Ga₀.₅As": {"valence": 0.0, "conduction": 0.19}, "amorphous Al₂O₃": {"valence": -2.72, "conduction": 1.66}}, "G₀W₀ from HSE06, in the bulk crystal, on HSE06's scale, with no like correction to the defect's levels": {"known_error": "G₀W₀'s edges aren't shown to be better than the hybrids'. It has no vertex terms or vibrations, its gap of Si is 1.41 eV, or 26% over the 1.12 measured at room temperature, and a start from r²SCAN made seven crystals' gaps 6 to 15% narrower.", "In₀.₅Ga₀.₅As": {"valence": -0.53, "conduction": 0.14}}}, "lowest held charges as the Fermi level rises through the gap of In₀.₅Ga₀.₅As": {"HSE06": ["+1"], "HISS": ["+1"], "TASK": ["+1", "−1"], "r²SCAN": ["+1"]}, "charge_transition_levels": [{"charges": "+1/0", "eV": {"HSE06": 1.09, "HISS": 1.35, "TASK": 1.17, "r²SCAN": 0.81}, "against In₀.₅Ga₀.₅As": {"over the conduction edge": ["HSE06", "HISS", "TASK", "r²SCAN"]}, "in_HSE06": {"both_charges_can_be_the_lowest": false, "mass_weighted_distortion_angstrom_root_u": 13.9, "note": "The two charges differ in their bonds, so the distortion and any relaxation energy include that rebonding, which may have a barrier.", "from the edges of In₀.₅Ga₀.₅As, eV": {"over_valence": 1.09, "under_conduction": -0.57}, "from the edges of amorphous Al₂O₃, eV": {"over_valence": 4.45, "under_conduction": 0.99}, "eV in a cell of twice the area": 1.05}}, {"charges": "+1/−1", "eV": {"HSE06": 0.67, "HISS": 0.85, "TASK": 0.57, "r²SCAN": 0.44}, "against In₀.₅Ga₀.₅As": {"over the conduction edge": ["HSE06", "HISS", "r²SCAN"], "in the gap": ["TASK"]}, "in_HSE06": {"both_charges_can_be_the_lowest": true, "mass_weighted_distortion_angstrom_root_u": 11.5, "note": "The two charges differ in their bonds, so the distortion and any relaxation energy include that rebonding, which may have a barrier.", "from the edges of In₀.₅Ga₀.₅As, eV": {"over_valence": 0.67, "under_conduction": -0.15}, "from the edges of amorphous Al₂O₃, eV": {"over_valence": 4.03, "under_conduction": 1.41}, "eV in a cell of twice the area": 0.69}}, {"charges": "0/−1", "eV": {"HSE06": 0.25, "HISS": 0.36, "TASK": -0.02, "r²SCAN": 0.08}, "against In₀.₅Ga₀.₅As": {"in the gap": ["HSE06", "HISS", "r²SCAN"], "under the valence edge": ["TASK"]}, "in_HSE06": {"both_charges_can_be_the_lowest": false, "mass_weighted_distortion_angstrom_root_u": 15.5, "note": "The two charges differ in their bonds, so the distortion and any relaxation energy include that rebonding, which may have a barrier.", "from the edges of In₀.₅Ga₀.₅As, eV": {"over_valence": 0.25, "under_conduction": 0.27}, "from the edges of amorphous Al₂O₃, eV": {"over_valence": 3.61, "under_conduction": 1.83}, "eV in a cell of twice the area": 0.33}}], "U = E(q+1) + E(q−1) − 2E(q), in eV, by q": {"0": {"HSE06": -0.83, "HISS": -0.99, "TASK": -1.19, "r²SCAN": -0.73}}, "charge_states": [{"charge": "+1", "formation_energy_eV": {"HSE06": 0.65, "HISS": 0.51, "r²SCAN": 0.83}, "in_HSE06": {"net_spin_moment_mu_B": 0, "atoms": [{"atom": "H263", "bonds_angstrom": {"As51": 1.533}, "iao_charge": -0.04}, {"atom": "As51", "bonds_angstrom": {"H263": 1.533, "Ga50": 2.479, "In61": 2.637, "In40": 2.638}, "bond_angles_degrees": [100.3, 102.1, 104.1, 112.7, 116.2, 118.1], "iao_charge": -0.01, "iao_charge_in_the_clean_stack": -0.17}, {"atom": "Ga52", "bonds_angstrom": {"As54": 2.412, "As64": 2.414, "As41": 2.416}, "bond_angles_degrees": [117.7, 118.0, 119.5], "iao_charge": 0.21, "iao_charge_in_the_clean_stack": 0.1}], "new_bonds_angstrom": {"As51–H263": 1.53}, "broken_bonds_angstrom": {"As51–Ga52": 3.52}, "largest_move_of_a_host_atom_angstrom": {"within 5 Å": 0.59, "beyond": 0.11}, "included_correction_for_periodic_images_eV": 0.05, "near_atoms_angstrom": {"As41": [0.66, 0.03, -1.0], "Ga52": [-0.47, -0.42, 1.09], "H263": [-1.45, 1.31, 1.16], "Ga30": [-0.81, 0.01, -3.0], "In46": [2.21, 2.16, -0.87], "In48": [2.25, -2.07, -1.0], "As54": [-2.2, -2.09, 1.1], "As64": [0.66, 0.04, 3.18], "As51": [-2.4, 2.52, 1.13], "As38": [0.61, -4.11, -0.94], "As26": [-2.12, -2.07, -3.06], "As25": [-2.12, 2.12, -3.05], "Ga53": [-0.77, -4.12, 1.11], "As39": [0.59, 4.22, -0.91], "In42": [-3.75, -2.03, -1.04], "In69": [2.23, -2.07, 3.22], "In40": [-3.81, 2.16, -1.07], "Ga50": [-0.75, 4.37, 1.17], "In61": [-3.82, 2.18, 3.32]}}, "change of HSE06's formation energy in a cell of twice the area, eV": -0.02, "higher_forms_without_the_electronic_search": {"r²SCAN": [{"eV_higher": 0.05, "net_spin_moment_mu_B": 0, "new_bonds_angstrom": {"As41–H263": 1.54, "Ga52–H263": 1.94}, "broken_bonds_angstrom": {"As41–Ga52": 3.47}}, {"eV_higher": 0.08, "net_spin_moment_mu_B": 0, "new_bonds_angstrom": {"As39–H263": 1.53, "In46–H263": 2.08}, "broken_bonds_angstrom": {"As39–In46": 3.49}}]}}, {"charge": "0", "formation_energy_eV": {"HSE06": 1.74, "HISS": 1.86, "r²SCAN": 1.64}, "in_HSE06": {"net_spin_moment_mu_B": 1, "atoms": [{"atom": "H263", "bonds_angstrom": {"Ga52": 1.712, "As41": 1.72}, "bond_angles_degrees": [177.7], "iao_charge": -0.06}, {"atom": "As41", "bonds_angstrom": {"H263": 1.72, "Ga30": 2.433, "In48": 2.597, "In46": 2.599}, "bond_angles_degrees": [97.1, 97.6, 102.9, 113.5, 118.5, 120.3], "iao_charge": -0.11, "iao_charge_in_the_clean_stack": -0.17}, {"atom": "Ga52", "bonds_angstrom": {"H263": 1.712, "As64": 2.447, "As54": 2.475, "As51": 2.477}, "bond_angles_degrees": [101.7, 102.4, 107.0, 113.5, 113.7, 116.5], "iao_charge": 0.09, "iao_charge_in_the_clean_stack": 0.1}], "new_bonds_angstrom": {"As41–H263": 1.72, "Ga52–H263": 1.71, "H110–Al204": 1.91}, "broken_bonds_angstrom": {"As41–Ga52": 3.43}, "largest_move_of_a_host_atom_angstrom": {"within 5 Å": 0.6, "beyond": 1.11}, "hirshfeld_spins": {"As41": 0.31, "Ga52": 0.19, "H263": 0.05}, "hyperfine_couplings_MHz": [{"atom": "Ga52", "isotope": "Ga-69", "isotropic": 1194.1, "principal_values": [1135.5, 1136.0, 1310.8]}, {"atom": "As41", "isotope": "As-75", "isotropic": 355.0, "principal_values": [240.5, 242.8, 581.7]}, {"atom": "As64", "isotope": "As-75", "isotropic": 85.4, "principal_values": [74.9, 78.1, 103.1]}, {"atom": "As54", "isotope": "As-75", "isotropic": 83.4, "principal_values": [72.7, 74.8, 102.8]}], "localised_orbitals": [{"eV": 0.74, "spin": "up", "filling": 1.0, "share_on_the_near_atoms": 0.69, "largest_shares": {"As41": 0.25, "H263": 0.14, "Ga52": 0.12, "As54": 0.04}}], "included_correction_for_periodic_images_eV": 0.0, "near_atoms_angstrom": {"H263": [0.0, 0.0, 0.0], "Ga52": [-0.97, 0.0, 1.41], "As41": [0.92, 0.03, -1.45], "Ga30": [-0.79, 0.02, -3.18], "As54": [-2.25, -2.1, 1.15], "In46": [2.26, 2.2, -0.94], "In48": [2.28, -2.15, -1.04], "As51": [-2.24, 2.11, 1.18], "As64": [0.56, -0.01, 3.33], "As26": [-2.12, -2.06, -3.06], "As38": [0.58, -4.13, -0.92], "As25": [-2.14, 2.11, -3.06], "As39": [0.55, 4.18, -0.9], "Ga53": [-0.83, -4.14, 1.13], "In69": [2.14, -2.09, 3.21], "In42": [-3.75, -2.04, -0.99], "In40": [-3.74, 2.09, -0.97]}}, "change of HSE06's formation energy in a cell of twice the area, eV": -0.06, "higher_forms_without_the_electronic_search": {"HSE06": [{"eV_higher": 0.08, "net_spin_moment_mu_B": 1, "new_bonds_angstrom": {"As51–H263": 1.74, "Ga52–H263": 1.69}, "broken_bonds_angstrom": {"As51–Ga52": 3.43}}], "r²SCAN": [{"eV_higher": 0.07, "net_spin_moment_mu_B": 1, "new_bonds_angstrom": {"As51–H263": 1.72, "Ga52–H263": 1.7}, "broken_bonds_angstrom": {"As51–Ga52": 3.42}}, {"eV_higher": 0.21, "net_spin_moment_mu_B": 1, "new_bonds_angstrom": {"As25–H263": 1.57}}]}}, {"charge": "−1", "formation_energy_eV": {"HSE06": 1.99, "HISS": 2.22, "r²SCAN": 1.72}, "in_HSE06": {"net_spin_moment_mu_B": 0, "atoms": [{"atom": "H263", "bonds_angstrom": {"Ga28": 1.646}, "iao_charge": -0.18}, {"atom": "As14", "bonds_angstrom": {"Ga2": 2.404, "In19": 2.558, "In24": 2.604}, "bond_angles_degrees": [104.0, 106.7, 107.9], "iao_charge": -0.24, "iao_charge_in_the_clean_stack": -0.17}, {"atom": "Ga28", "bonds_angstrom": {"H263": 1.646, "As39": 2.459, "As29": 2.48, "As25": 2.487}, "bond_angles_degrees": [90.2, 91.0, 91.3, 117.7, 119.6, 122.6], "iao_charge": 0.1, "iao_charge_in_the_clean_stack": 0.1}], "new_bonds_angstrom": {"Ga28–H263": 1.65}, "broken_bonds_angstrom": {"As14–Ga28": 3.07}, "largest_move_of_a_host_atom_angstrom": {"within 5 Å": 0.8, "beyond": 0.15}, "included_correction_for_periodic_images_eV": 0.04, "near_atoms_angstrom": {"As41": [0.58, 0.06, -0.95], "Ga52": [-0.82, 0.07, 1.09], "Ga30": [-0.81, 0.02, -3.0], "In48": [2.16, -2.02, -0.99], "As54": [-2.19, -2.0, 1.08], "In46": [2.18, 2.14, -0.9], "As64": [0.59, 0.06, 3.13], "As51": [-2.17, 2.14, 1.11], "As38": [0.57, -4.1, -0.95], "As26": [-2.15, -2.04, -3.05], "Ga53": [-0.83, -4.08, 1.1], "As25": [-2.2, 2.04, -3.09], "In69": [2.16, -2.02, 3.19], "As39": [0.63, 4.23, -0.83], "In42": [-3.8, -2.0, -1.01], "In40": [-3.75, 2.16, -0.99], "H263": [-2.35, 4.23, -1.07], "Ga28": [-1.31, 4.24, -2.34], "In19": [1.88, 2.24, -5.0], "As14": [0.46, 4.36, -4.85], "As29": [-2.23, -6.06, -3.14], "Ga2": [-1.03, 4.34, -6.74], "In24": [2.17, -6.16, -5.2]}}, "change of HSE06's formation energy in a cell of twice the area, eV": 0.02, "higher_forms_without_the_electronic_search": {"r²SCAN": [{"eV_higher": 0.12, "net_spin_moment_mu_B": 0, "new_bonds_angstrom": {"Ga50–H263": 1.64}, "broken_bonds_angstrom": {"Ga50–As62": 3.21}}, {"eV_higher": 0.93, "net_spin_moment_mu_B": 0, "new_bonds_angstrom": {"As25–H263": 1.59}}, {"eV_higher": 0.98, "net_spin_moment_mu_B": 0, "new_bonds_angstrom": {"Ga52–H263": 1.54}, "broken_bonds_angstrom": {"As51–Ga52": 4.04}}, {"eV_higher": 1.03, "net_spin_moment_mu_B": 0, "new_bonds_angstrom": {"Ga50–H263": 1.54}, "broken_bonds_angstrom": {"Ga50–As51": 4.03}}]}}], "agreement_of_the_functionals": {"formation_energies_of_one_sign": "3 of 3"}, "run_times": ["r²SCAN relaxation in our DFT code, 16 runs (262 to 263 atoms): 150 to 897 s each on 16 vCPUs (AMD EPYC, AMD EPYC 9755, Intel Xeon, Intel Xeon 6975P-C).", "search of the defect's forms with the learned potential PET-MAD, 2 runs (263 atoms): 317 to 408 s each on 16 vCPUs (AMD EPYC, Intel Xeon).", "r²SCAN single point with a search for lower states in our DFT code, 4 runs (262 to 263 atoms): 126 to 688 s each on 32 vCPUs (AMD EPYC, AMD EPYC 9755, Intel Xeon).", "r²SCAN rough single points on the proposed forms in our DFT code, 8 runs (263 atoms): 90 to 254 s each on 16 vCPUs (AMD EPYC, Intel Xeon).", "r²SCAN relaxation in our DFT code, 7 runs (263 atoms): 204 to 730 s each on 32 vCPUs (AMD EPYC, Intel Xeon).", "relaxations with a learned potential, and not DFT, 6 runs (263 atoms): 6 to 13 s each on one shared H100.", "r²SCAN relaxation in our DFT code, 2 runs (262 to 263 atoms): 16 to 27 s each on one H100.", "r²SCAN single point with a search for lower states in our DFT code (263 atoms): 28 s on one H100.", "HSE06 relaxation in our DFT code, 2 runs (262 to 524 atoms): 30 to 64 s each on one H200.", "HSE06 single point with a search for lower states in our DFT code (262 atoms): 59 s on one H200.", "HSE06 relaxation in our DFT code, 4 runs (263 atoms): 360 to 601 s each on 32 vCPUs (AMD EPYC).", "HSE06 relaxation in our DFT code, 5 runs (263 to 525 atoms): 34 to 193 s each on one H100.", "HSE06 single point with a search for lower states in our DFT code, 4 runs (263 atoms): 55 to 87 s each on one H100.", "HISS single point with a search for lower states in our DFT code, 4 runs (262 to 263 atoms): 71 to 92 s each on one H100.", "TASK single point with a search for lower states in our DFT code, 3 runs (263 atoms): 16 to 29 s each on one H100.", "TASK single point with a search for lower states in our DFT code (262 atoms): 118 s on 32 vCPUs (AMD EPYC)."]}